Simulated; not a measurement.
{"formula": "Al6C3N2", "space_group": "R-3m", "property": "vacancy", "of": {"defect": "C vacancy", "charge": 0}, "method": {"name": "r²SCAN supercell, relaxed in a fixed cell", "program": "dft", "known_error": "In 25 pure metals the vacancy's energy was 0.3 eV from the measured one on average and up to 1.1 eV off; no alloy or metallic compound was checked, and of magnetic compounds only two oxides, whose O vacancies were 0.3 and 0.9 eV too high."}, "notes": ["An element's sites are numbered in the order in which the structure lists them."], "caution": "The crystal's structure or ground state is in some doubt; see the notes after the results.", "structure": {"cell": {"a": 3.257, "c": 40.257}, "sites": [["Al", "6c", 0, 0, 0.0873], ["Al", "6c", 0, 0, 0.1893], ["Al", "6c", 0, 0, 0.3087], ["C", "3a", 0, 0, 0], ["C", "6c", 0, 0, 0.1349], ["N", "6c", 0, 0, 0.2636]], "relaxed_in": "r²SCAN", "starting_structure": "a measured one from the Crystallography Open Database"}, "values": {"formation_energy_with_its_atom_put_in_its_element_eV": null, "element_as": null, "change_of_net_moment_muB": null}, "ground_state": {"method": "r²SCAN", "program": "dft", "energy_above_hull_meV_per_atom": 101, "magnetic_order": "none"}, "notes_on_the_results": {"notes": ["Its energy isn't settled. The electrons or holes that it frees crowd the bands of so small a supercell, which can make its energy far too high. In a supercell of 99 atoms that repeats every 9.8 Å, the calculation gave 1.70 eV for the vacancy on C2, against graphite (space group P6_3/mmc). A lone vacancy's energy in this crystal may be very different, so nothing here counts as a value. A learned potential (PET-OMat) gave DFT its first guess.", "The remaining notes are on the crystal's structure and ground state.", "The ground state's bands, in r²SCAN, touch or overlap only slightly, and that functional can close a real gap."]}, "run_times": {"this_property": ["The learned potential PET-OMat, relaxations of a supercell with a vacancy (98 atoms, 2 defect positions): 43 s on 16 vCPUs (Intel Xeon).", "r²SCAN relaxation in a fixed cell, 3 runs (15 k-points): from 38 s (99 atoms, 5 steps) to 42 s (98 atoms, 6 steps) on 16 vCPUs (AMD EPYC), summing to 2.0 min.", "r²SCAN single point, 2 runs (11 atoms): 5 s (135 k-points) and 24 s (1,215 k-points) on 4 vCPUs (Intel Xeon Platinum 8488C).", "r²SCAN single point, 2 runs (98 atoms): 26 s (15 k-points) and 2.2 min (135 k-points) on 16 vCPUs (AMD EPYC).", "Together these used 87 vCPU-minutes.", "Its runs, timed or not, include those on the perfect crystal, but not any shared ones behind its element's energy."]}}